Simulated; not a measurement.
{"formula": "Sc4SnGeC2", "space_group": "P-6m2", "property": "relaxed structure and formation energy", "method": {"name": "r²SCAN", "program": "dft", "known_error": "On alloys and other crystals with few anions or none in our tests, it missed measured formation enthalpies by 0.05 eV per atom and volumes by 1.5% on average. Its competing phases and elements may have used any of our builds. Put on one zero, their energies agreed within 0.13 meV per atom in nine of ten, but about one magnetic run in fifty ended in another state."}, "notes": ["A learned potential took the relaxation's first steps, and DFT finished it. No distortion of lower symmetry was looked for, except any that an order of spins or orbitals brings, so the crystal may be unstable against one.", "The values with spin–orbit coupling rest on a further run, with no atom moved. All the others leave it out.", "The hull is built from a list of measured and predicted phases of these elements, in the same method. Most of those were relaxed by a learned potential and then loosely by DFT, which in a few left the potential's cell as it was.", "In our tests the cohesive energies of 22 transition metals missed by 0.4 eV per atom on average, and a compound carries its elements' errors in proportion.", "The states at the Fermi level are averaged over about 0.1 eV.", "A label such as Sc1 counts that element's sites, in the structure's order.", "Our list of phases has no other structure of this formula, so none was compared.", "r²SCAN puts grey tin, the reference for Sn, about 0.1 eV per atom too far below white tin, the metal (against the real difference in Mehl et al., arXiv:2010.07168). So a metal's formation energy can be about 0.1 eV too high for each Sn atom, as our fit to measured intermetallics also finds, with a wide scatter. That changes its energy above the hull only where elemental Sn is a competing phase."], "values": {"formation_energy_eV_per_atom": -0.77, "energy_above_hull_meV_per_atom": 14, "cohesive_energy_eV_per_atom": 5.58, "band_gap_eV": 0.0, "states_at_fermi_level_per_eV_per_atom": 0.22, "unenhanced_sommerfeld_coefficient_mJ_per_K2_per_mol_of_atoms": 0.51, "density_g_per_cm3": 4.7, "volume_Å3_per_atom": 17.45, "magnetic_order": "none", "formation_energy_with_spin_orbit_eV_per_atom": -0.771, "band_gap_with_spin_orbit_eV": 0.0, "states_at_fermi_level_with_spin_orbit_per_eV_per_atom": 0.22, "dimensions_of_bonding": 3, "is_polar": false, "nearest_neighbours_Å": {"Sc–C": 2.27, "Sc–Ge": 2.94, "Sc–Sn": 3.18}, "neighbours": {"Sc1": "3 C at 2.31 Å, 3 Ge at 2.94 Å and 9 Sc (3 at 3.12 and 6 at 3.35 Å)", "Sc2": "3 C at 2.27 Å, 9 Sc (3 at 3.12 and 6 at 3.35 Å) and 3 Sn at 3.18 Å", "Sn": "6 Sc at 3.18 Å and 6 Sn at 3.35 Å [anticuboctahedron]", "Ge": "6 Sc at 2.94 Å", "C": "6 Sc (3 at 2.27 and 3 at 2.31 Å) [CSc₆ octahedron, angles 86 to 95°]"}, "shortest_distances_of_other_pairs_Å": {"Ge–Ge": 3.35}, "lowest_mixture_of_other_formulas": [{"formula": "Sc3SnC", "space_group": "Pm-3m", "share_of_atoms": 0.625, "formation_energy_eV_per_atom": -0.898, "structure_is_from": "the Materials Project"}, {"formula": "ScGe", "space_group": "Cmcm", "share_of_atoms": 0.25, "formation_energy_eV_per_atom": -0.895, "structure_is_from": "the Materials Project"}, {"formula": "C", "share_of_atoms": 0.125}], "energy_above_that_mixture_meV_per_atom": 14}, "structure": {"cell": {"a": 3.352, "c": 14.347}, "sites": [["Sc", "2g", 0, 0, 0.3462], ["Sc", "2h", "1/3", "2/3", 0.1759], ["Sn", "1a", 0, 0, 0], ["Ge", "1d", "1/3", "2/3", 0.5], ["C", "2i", "2/3", "1/3", 0.2587]], "relaxed_in": "r²SCAN", "before_relaxation": {"source": "a calculated one from the Open Quantum Materials Database", "space_group": "P-6m2", "cell": {"a": 3.35, "c": 14.429}, "sites": [["Sc", "2g", 0, 0, 0.3447], ["Sc", "2h", "1/3", "2/3", 0.1751], ["Sn", "1a", 0, 0, 0], ["Ge", "1d", "1/3", "2/3", 0.5], ["C", "2i", "2/3", "1/3", 0.2579]]}}, "notes_on_the_results": {"notes": ["Through its 3 C, each Sc shares edges with 3 Sc, and corners with 9 Sc (Sc–C–Sc 93 to 179°). That count leaves out Sn and Ge.", "The formation energy is relative to hcp Sc (ferromagnetic in r²SCAN, unlike the real metal; the moments lower that metal by about 40 meV per Sc atom), grey Sn, diamond Ge and graphite.", "No lower state came from starting with parallel or opposed spins."]}, "run_times": {"relaxation_and_ground_state": ["The learned potential PET-MAD, first guess at the structure, which DFT may not use (8 atoms): 12 s on 4 vCPUs (AMD EPYC).", "r²SCAN single point, 9 runs (8 atoms): from 8 s (363 k-points, light settings) to 24 s (900 k-points) on 4 vCPUs (AMD EPYC), summing to 2.0 min.", "r²SCAN single point, 3 runs (16 atoms, spin-polarised, light settings): from 12 s (242 k-points) to 29 s (288 k-points) on 16 vCPUs (AMD EPYC), summing to 59 s.", "r²SCAN relaxation (8 atoms, 363 k-points, 6 steps): 21 s on 4 vCPUs (AMD EPYC).", "r²SCAN relaxation (8 atoms, 900 k-points, 4 steps): 12 s on 16 vCPUs (AMD EPYC).", "r²SCAN single point with band energies (8 atoms, 432 k-points, bands at 150 k-points): 22 s on 4 vCPUs (AMD EPYC).", "r²SCAN single point with density of states (8 atoms, 162 k-points, 1,296-point k-mesh for the density of states): 17 s on 4 vCPUs (AMD EPYC).", "r²SCAN+SOC single point with density of states (8 atoms, 162 k-points, 1,296-point k-mesh for the density of states): 16 s on 16 vCPUs (AMD EPYC).", "Together these used 36 vCPU-minutes."]}}